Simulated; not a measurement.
{"formula": "VTe2", "space_group": "R3m", "property": "magnetic moments under pressure", "method": {"name": "r²SCAN+rVV10, from cells of slightly less and more volume with the shape and atoms relaxed, at 0 K", "program": "dft", "known_error": "In our tests of r²SCAN on three strongly magnetic metals, the net moment's fall with pressure was within 12% of the measured one in two of them, but three times too small in YFe₂, and in 29 crystals whose d ln m/d ln V was 1 or more, another meta-GGA found no magnetic order in half, and typically differed by a factor of two in the rest."}, "notes": ["Its molecules, chains or layers are only weakly bound to one another, so the modulus, and any slope per GPa, is rough.", "The values leave out spin–orbit coupling.", "The remaining notes are on the crystal's structure and ground state.", "r²SCAN+rVV10 can give a metal moments that are too large, or that the real one lacks, and can choose the wrong order."], "caution": "The crystal's structure or ground state is in some doubt; see the notes after the results.", "values": {"log_moment_slope_with_log_volume": 0.15, "hydrostatic_bulk_modulus_GPa": 26.0}, "structure": {"cell": {"a": 3.613, "c": 20.772}, "sites": [["V", "3a", 0, 0, 0], ["Te", "3a", 0, 0, 0.2502], ["Te", "3a", 0, 0, 0.4168]], "relaxed_in": "r²SCAN+rVV10", "starting_structure": "a calculated one from the Open Quantum Materials Database"}, "ground_state": {"method": "r²SCAN+rVV10", "program": "dft", "energy_above_hull_meV_per_atom": 136, "magnetic_order": "antiferromagnetic", "kind_of_order_is_decided_in_this_method": false}, "notes_on_the_results": {"notes": ["With 2% less and more volume (steps of 0.02 in ln V), and the shape and atoms relaxed, in the same magnetic order, the pressure changes by +0.53 and −0.51 GPa, which is a bulk modulus of 26.0 GPa. Each 1% of volume changes a by 0.07% and c by 0.86%.", "The integral of the spin density's size, which is 0.61 μB per atom, changes by −0.07% when squeezed and by +0.54% when stretched, so d ln m/d ln V is 0.15.", "The remaining notes are on the crystal's structure and ground state.", "The crystal lies 136 meV per atom above another structure of this formula, one built by analogy with a form of MnTe₂, in space group Pa-3.", "Another structure of this formula, one from the Materials Project in space group P-3m1, lies 33 meV per atom below the crystal.", "The magnetic order is undecided, since the lowest states are too close to rank with confidence.", "The V ions lie on a symmetry axis and, by a rough count from the net moment, may have their d level partly filled, and no run started from a Jahn–Teller distortion that alternates from ion to ion. So r²SCAN+rVV10 could have missed a gap that needs such a distortion, or an order of the orbitals or charges.", "The ground state's bands, in r²SCAN+rVV10, touch or overlap only slightly, and that functional can close a real gap."]}, "run_times": {"this_property": ["r²SCAN+rVV10 relaxation in a fixed cell, 7 runs (6 atoms, 675 k-points, spin-polarised): from 11 s (1 step) to 18 s (4 steps) on 16 vCPUs (AMD EPYC), summing to 1.8 min."]}}